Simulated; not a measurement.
{"formula": "Li4Y3BiSe8", "space_group": "R-3m", "property": "relaxed structure and formation energy", "method": {"name": "r²SCAN", "program": "dft", "known_error": "On compounds other than oxides and halides in our tests, it missed measured formation enthalpies by 0.06 eV per atom and volumes by 1.6% on average. Its competing phases and elements may have used any of our builds. Put on one zero, their energies agreed within 0.13 meV per atom in nine of ten, but about one magnetic run in fifty ended in another state."}, "notes": ["A learned potential took the relaxation's first steps, and DFT finished it. No distortion of lower symmetry was looked for, except any that an order of spins or orbitals brings, so the crystal may be unstable against one.", "The values with spin–orbit coupling rest on a further run, with no atom moved. All the others leave it out. In our tests on four compounds of Pb, formation energies lay 0.12 eV per atom below measured enthalpies on average without the coupling, and 0.03 below with it.", "The hull is built from a list of measured and predicted phases of these elements, in the same method. Most of those were relaxed by a learned potential and then loosely by DFT, which in a few left the potential's cell as it was.", "In our tests the cohesive energies of 22 transition metals missed by 0.4 eV per atom on average, and a compound carries its elements' errors in proportion.", "Without spin–orbit coupling, which lowers free atoms of Tl, Pb, Bi and Po, the cohesive energy is too high.", "A label such as Li1 counts that element's sites, in the structure's order.", "Our list of phases has no other structure of this formula, so none was compared.", "Without spin–orbit coupling, the gap in r²SCAN of a compound of Pb, Bi or Po can be far wider than the real one, as it is in PbTe and Bi₂Te₃.", "With spin–orbit coupling a gap in r²SCAN is usually too narrow, so it needn't be nearer the real one than the gap without."], "caution": "Some of these results are doubtful; see the notes after them.", "values": {"formation_energy_eV_per_atom": -1.672, "energy_above_hull_meV_per_atom": 4, "cohesive_energy_eV_per_atom": 4.25, "band_gap_eV": 2.26, "density_g_per_cm3": 5.01, "volume_Å3_per_atom": 23.53, "magnetic_order": "none", "formation_energy_with_spin_orbit_eV_per_atom": -1.65, "band_gap_with_spin_orbit_eV": 1.9, "dimensions_of_bonding": 3, "is_polar": false, "nearest_neighbours_Å": {"Li–Se": 2.82, "Y–Se": 2.87, "Bi–Se": 2.91}, "neighbours": {"Li1": "6 Se at 2.82 Å [LiSe₆ octahedron]", "Li2": "6 Se (4 at 2.86 and 2 at 2.87 Å) [LiSe₆ octahedron]", "Y": "6 Se at 2.87 Å [YSe₆ octahedron]", "Bi": "6 Se at 2.91 Å [BiSe₆ octahedron]", "Se1": "3 Li at 2.87 Å and 3 Y at 2.87 Å", "Se2": "3 Li (1 at 2.82 and 2 at 2.86 Å), 2 Y at 2.87 Å and 1 Bi at 2.91 Å"}, "lowest_mixture_of_other_formulas": [{"formula": "LiYSe2", "space_group": "R-3m", "share_of_atoms": 0.75, "formation_energy_eV_per_atom": -1.961, "structure_is_from": "the Materials Project"}, {"formula": "LiBiSe2", "space_group": "R-3m", "share_of_atoms": 0.25, "formation_energy_eV_per_atom": -0.82, "structure_is_by_analogy": true}], "energy_above_that_mixture_meV_per_atom": 4}, "structure": {"cell": {"a": 8.167, "c": 19.551}, "sites": [["Li", "3a", 0, 0, 0], ["Li", "9e", 0.5, 0, 0], ["Y", "9d", 0.5, 0, 0.5], ["Bi", "3b", 0, 0, 0.5], ["Se", "6c", 0, 0, 0.25], ["Se", "18h", 0.1641, 0.8359, 0.0817]], "relaxed_in": "r²SCAN", "before_relaxation": {"source": "a calculated one from the Alexandria database", "space_group": "R-3m", "cell": {"a": 8.192, "c": 19.575}, "sites": [["Li", "3a", 0, 0, 0], ["Li", "9e", 0.5, 0, 0], ["Y", "9d", 0.5, 0, 0.5], ["Bi", "3b", 0, 0, 0.5], ["Se", "6c", 0, 0, 0.2506], ["Se", "18h", 0.164, 0.836, 0.0809]]}}, "notes_on_the_results": {"notes": ["Through its 6 Se, Li1 shares edges with 6 Li and 6 Y, and corners with 6 Bi. Through its 6 Se, Li2 shares edges with 6 Li, 4 Y and 2 Bi, and corners with 6 Y. Through its 6 Se, Y shares edges with 6 Li, 4 Y and 2 Bi, and corners with 6 Li. Through its 6 Se, Bi shares edges with 6 Li and 6 Y, and corners with 6 Li.", "The formation energy is relative to bcc Li, hcp Y (ferromagnetic in r²SCAN, unlike the real metal; the moments lower that metal by about 40 meV per Y atom), rhombohedral Bi and trigonal Se.", "No moments survive from a start with parallel spins.", "Whether the band gap is direct is left open, since the calculated cell is nearly 4 copies of a smaller one, whose bands it folds together."]}, "run_times": {"relaxation_and_ground_state": ["The learned potential PET-MAD, first guess at the structure, which DFT may not use (16 atoms): 16 s on 4 vCPUs (AMD EPYC).", "r²SCAN single point, 3 runs (16 atoms): from 10 s (16 k-points) to 24 s (5×5×5 k-mesh) on 4 vCPUs (Intel Xeon), summing to 53 s.", "r²SCAN relaxation (16 atoms, 3×3×3 k-mesh, 5 steps): 25 s on 4 vCPUs (Intel Xeon).", "r²SCAN single point with band energies (16 atoms, 3×3×3 k-mesh, bands at 35 k-points): 5 s on 16 vCPUs (AMD EPYC).", "r²SCAN single point with band energies, 2 runs (16 atoms, 3×3×3 k-mesh): 16 s (bands at 8 k-points) and 23 s (bands at 16 k-points) on 4 vCPUs (Intel Xeon).", "r²SCAN+SOC single point with band energies, 2 runs (16 atoms, 16 k-points): 8 s (bands at 7 k-points) and 10 s (with a search for the band edges over many further k-points) on 16 vCPUs (AMD EPYC).", "Together these used 15 vCPU-minutes."]}}